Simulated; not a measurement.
{"formula": "ThNCl", "space_group": "P4/nmm", "property": "electronic permittivity and Born charges", "method": {"name": "HSE06 perturbation theory, with the ions held, on the structure from r²SCAN", "program": "dft", "known_error": "In our tests of HSE06 on 19 crystals without moments, the electronic permittivity was typically 2% from the measured one, and at worst 35% too low."}, "notes": ["The indices and the reflectance, at normal incidence, hold well below the gap and above the vibrations, and the polarisability is by Clausius and Mossotti's relation. A single permittivity is a mean over directions, and the single index and the reflectance follow from the mean electronic permittivity. The principal indices are listed lowest first, and the birefringence is their spread.", "Tensors have x along a and y in the plane of a and b, and a Born tensor is that of the atom at its site's listed position, with a row for each direction of the field.", "The structure's stability wasn't tested in HSE06.", "The values leave out spin–orbit coupling.", "The remaining notes are on the crystal's structure and ground state.", "The gap in r²SCAN is typically 20 to 30% too narrow, by our tests."], "values": {"electronic_permittivity": 5.23, "refractive_index": 2.29, "principal_refractive_indices": [2.17, 2.344, 2.344], "birefringence": 0.173, "reflectance_below_the_gap": 0.153, "electronic_polarisability_Å3_per_formula_unit": 8.19, "electronic_permittivity_tensor": [[5.49, 0, 0], [0, 5.49, 0], [0, 0, 4.71]], "born_charges_e": [{"site": "Th", "mean": 5.26, "tensor": [[5.81, 0, 0], [0, 5.81, 0], [0, 0, 4.14]]}, {"site": "N", "mean": -3.67, "tensor": [[-4.31, 0, 0], [0, -4.31, 0], [0, 0, -2.39]]}, {"site": "Cl", "mean": -1.59, "tensor": [[-1.5, 0, 0], [0, -1.5, 0], [0, 0, -1.76]]}]}, "structure": {"origin_choice": 2, "cell": {"a": 4.089, "c": 7.01}, "sites": [["Th", "2c", 0.25, 0.25, 0.1646], ["N", "2a", 0.75, 0.25, 0], ["Cl", "2c", 0.25, 0.25, 0.6227]], "relaxed_in": "r²SCAN", "starting_structure": "a calculated one from the Materials Project"}, "ground_state": {"method": "r²SCAN", "program": "dft", "energy_above_hull_meV_per_atom": 0, "magnetic_order": "none"}, "run_times": {"this_property": ["HSE06 single point (6 atoms, 18 k-points): 6 s on 16 vCPUs (AMD EPYC).", "HSE06 DFPT permittivity and Born charges with their ground state (6 atoms, 18 k-points, 4×4×4 k-mesh for the field's response in a reduced basis, 288-point k-mesh for the sum of the electric susceptibility, 3×3×3 k-mesh for the exact exchange in that response): 10 min on 16 vCPUs (AMD EPYC).", "Together these used 2.8 vCPU-hours."]}}